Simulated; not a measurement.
{"formula": "Ta4ZnGeC2", "space_group": "P-6m2", "property": "orbital make-up of the electronic states", "method": {"name": "r²SCAN, with Löwdin's projections of the states", "program": "our DFT code", "known_error": "In our tests on 61 crystals, our DFT code and VASP agreed within 0.05 eV on a centre and 1 point on a share nine times in ten, but another choice of orbitals often changes a share by 10 to 60% of itself, and typically moves a centre by 0.1 eV, or by 0.3 for an early metal's d and 0.7 for a metal's p."}, "notes": ["Our DFT code projects the states on free atoms' orbitals, made orthogonal by Löwdin's method, and our own script averages over energy, so counts and shares are approximate.", "A shell's centre is the mean energy of the middle 80% of its filled states, over all its element's atoms, and its marks are the means around their 10% and 90% points. Its count includes its share of the bonds, so a formally empty shell has one too.", "In our tests against measurement (in arXiv:1505.05245 and arXiv:2007.11150), r²SCAN put the d states of Zn and Cd 1.6 to 3.2 eV too high.", "Energies are from the Fermi level, and states are counted down to −17 eV. A shell may have gaps between its marks, so its centre is a mean and needn't be a level. Weight in a distant band can pull a mark far out, and the centre too.", "Densities of states are of both spins, and are converged to about 5%, except beside narrow peaks and in dips. Those at the Fermi level are averaged over about 0.1 eV, so beside a steep edge they take in its tail.", "The rest of the states lies in shells that aren't named, such as most elements' outer s, or in no orbital, as between the atoms. Most metals' empty p shells aren't projected on, so their neighbours' counts and shares take in part of that weight.", "These states are calculated without spin–orbit coupling, which would split Ta 5d."], "structure": {"cell": {"a": 3.18, "c": 12.972}, "sites": [["Ta", "2g", 0, 0, 0.3488], ["Ta", "2h", "1/3", "2/3", 0.1663], ["Zn", "1a", 0, 0, 0], ["Ge", "1d", "1/3", "2/3", 0.5], ["C", "2i", "2/3", "1/3", 0.2557]], "relaxed_in": "r²SCAN", "starting_structure": "a calculated one from the Open Quantum Materials Database"}, "values": {"filled_shells": {"Ta 5d": {"electrons_per_atom": 4.0, "centre_eV": -3.52, "lower_mark_eV": null, "upper_mark_eV": -0.6}, "Zn 3d": {"electrons_per_atom": 9.9, "centre_eV": -7.05, "lower_mark_eV": -7.3, "upper_mark_eV": -6.7}, "Ge 4s": {"electrons_per_atom": 1.3, "centre_eV": -9.43, "lower_mark_eV": -11.3, "upper_mark_eV": -5.3}, "Ge 4p": {"electrons_per_atom": 2.9, "centre_eV": -3.73, "lower_mark_eV": -7.7, "upper_mark_eV": -0.9}, "C 2p": {"electrons_per_atom": 3.3, "centre_eV": -5.22, "lower_mark_eV": -7.0, "upper_mark_eV": -3.5}}, "states_at_the_fermi_level_per_eV_per_atom": 0.4, "mean_states_per_eV_per_atom_in_ranges_from_the_fermi_level": {"−1.5 to 0 eV": 0.4, "−0.3 to 0 eV": 0.36, "0 to 0.3 eV": 0.38, "0 to 1.5 eV": 0.39}, "shares_at_the_fermi_level_percent": {"Ta 5d": 76, "Ge 4p": 15, "C 2p": 3, "Zn 3d": 1, "the rest": 5}, "states_at_the_fermi_level_per_eV_per_atom_of_its_element": {"Ta 5d": 0.61, "Zn 3d": 0.02, "Ge 4s": 0.008, "Ge 4p": 0.47, "C 2p": 0.053}}, "ground_state": {"method": "r²SCAN", "program": "our DFT code", "energy_above_hull_meV_per_atom": 69, "magnetic_order": "none"}, "notes_on_the_results": {"notes": ["Part of Ta 5d lies far down, among the s bands, which pull its lower mark down to −8.7 eV, so that isn't given as a value.", "Within 1.5 eV of the Fermi level the density of states, per eV and atom and averaged over about 0.1 eV, is highest (0.56) at −1.30 eV. It stays above half of that from −2.48 to −1.07 eV, which reaches beyond those 1.5 eV. Within 1.5 eV of the Fermi level it is lowest (0.25) at −0.95 eV."]}, "run_times": {"this_property": ["Our DFT code, r²SCAN single point with density of states (8 atoms, 507 k-points, 2,880-point k-mesh for the density of states): 33 s on 4 vCPUs (AMD EPYC)."]}}